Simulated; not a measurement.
{"title": "Ligand exchange on a hydrogen-ended face, on Ge(100)-(2×1), with one H on each dimer atom: SiCl₄ binds at Ge–H and loses Cl as HCl", "sort": "ligand exchange on a hydrogen-ended face", "process": "Steps of this sort occur in a precursor's half-cycle of atomic layer deposition. These molecules and this surface are one of many combinations that were calculated for comparison, and need not be a working process.", "equation": "Ge–H* + SiCl₄ → Ge–SiCl₃* + HCl", "notation": "A star marks what is bound to the surface.", "surface": "Ge(100)-(2×1), with one H on each dimer atom", "molecules": ["SiCl₄, silicon tetrachloride", "HCl, hydrogen chloride"], "series": [{"series": "on several surfaces: SiCl₄ binds at X–H and loses Cl as HCl", "what_changes": "the surface", "here": "Ge(100)-(2×1), with one H on each dimer atom"}, {"series": "on Ge(100)-(2×1), with one H on each dimer atom: MCl₄ binds at Ge–H and loses Cl as HCl", "what_changes": "the central atom M", "here": "Si"}, {"series": "on Ge(100)-(2×1), with one H on each dimer atom: a precursor of Si binds at Ge–H and loses Cl as HCl", "what_changes": "the rest of the precursor", "here": "SiCl₄"}], "method": {"slab": "The slab was cut from the bulk crystal, with 7 atomic layers and an H-capped back. The lowest 2 layers and their H are held. The cell has r²SCAN+rVV10's own lattice constants. For this record DFT relaxed all but the 32 held atoms of the slab's 80 (Ge₅₆H₂₄), in a periodic cell of 11.31 by 11.31 Å at 90° (1.28 nm²) that is 27.5 Å high.", "dft": "Plane-wave PAW DFT in our DFT code, with a cutoff of 510 eV (around which the plane waves fade out), a 2×2 mesh of k-points shifted from Γ by 0.5 and 0.5 of a step, Gaussian smearing of 0.01 eV and a dipole correction. Each gas is one molecule in a box, at the same cutoff. Structures were converged on r²SCAN+rVV10's own forces, to 0.03 eV/Å unless a doubt says otherwise, by our optimiser, in which a learned potential only chooses the next point. Each energy is then a single point with a search for lower electronic states, magnetic ones included. The values in HSE06-D3(BJ), rev-vdW-DF2, RPBE and ωB97M-V are such single points on r²SCAN+rVV10's structures, and not those methods' own minima or saddles. RPBE has no dispersion term, so can put a state that dispersion binds, as it does a large adsorbed molecule, far too high.", "search": "Paths were searched with the potential PET-MAD (PET-MAD-S 1.6, learned from r²SCAN without spin), with D3(BJ) added. From 2 choices of reacting atoms it relaxed 160 poses with the bonds half made, tried to climb from 32 of them to saddles, and drove the bonds from 52 other starts, and found 0 paths. A second learned potential made 169 further searches for saddles and relaxed 200 poses of the adsorbed gas. The path that is given began as the second potential's proposal. One of the lowest paths was then tried in DFT. Each saddle has a negative curvature in DFT, and was followed down on both sides. A lower path, or another reaction altogether, may exist. Any barrier between the gas and the path's start wasn't searched for in DFT.", "clusters": "A value “on a cluster” is the slab's in ωB97M-V, plus the named method's less ωB97M-V's on H10Cl4Ge4Si, which is cut from each structure around the reacting atoms, with H on its 8 cut bonds. A gas is its own cluster. Those runs are our DFT code's, all-electron and scalar-relativistic, with the functionals in x2c-TZVPPall with added diffuse functions, and with no counterpoise correction. CCSD(T) is on restricted Hartree–Fock orbitals, with a frozen core and frozen natural orbitals, in x2c-TZVPPall, and MP2 adds the step to x2c-QZVPPall with diffuse functions, without extrapolating. Whatever the cluster leaves out, such as most of a molecule's binding by dispersion, stays the hybrid's. As a test of the cut, the change from r²SCAN+rVV10 to ωB97M-V in the barrier differs by 0.04 eV between cluster and slab, or 2% of that value.", "zero_point_terms": "They are harmonic, from the vibrations of 11 atoms at and around the reacting bonds, with all the others held. Each is for r²SCAN+rVV10's own states, and needn't suit a method whose value is between others.", "warnings": "The optimiser's points go through the program's interface for dynamics, which can warn of a trajectory's energy whenever the search jumps to an unrelated structure. A real change of electronic state at a given structure shows against its single point, and is then listed as a doubt."}, "known_errors": ["This sort of step hasn't been checked against measurements. Where 17 of our saddles' energies from the gas were set against experiments, mostly for small molecules on silicon and metals, r²SCAN+rVV10 was off by 0.38 eV on average (70% of their mean size), and too low in 16. On the same structures the error was 0.30 eV (55%) in rev-vdW-DF2, 0.28 eV (51%) in RPBE.", "In 97 random steps of this kind, searched with one potential, a second search with twice the tries found a path more than 0.1 eV lower, or one with no barrier, in 16, where barriers averaged 0.9 eV. Three slower ones hadn't ended, and neither search can find a mechanism that wasn't among its routes.", "On our structures, mostly of non-metals, VASP's single points repeated 133 of r²SCAN+rVV10's barriers to 0.008 eV on average (1% of their mean size), and 159 reaction energies to 0.012 eV (1%). A finer k-mesh moved such values by under 0.01 eV on average (under 1%), and by 0.17 eV at most.", "Energies are electronic ones, extrapolated to no smearing, with no zero-point, thermal or entropy terms and no spin–orbit coupling. They hold for this slab and coverage, and the slab's size wasn't varied for this case."], "reacting_bonds": {"site_and_mechanism": "at a GeH bonded to three Ge, with that group's own hydrogen", "bonds_to_form": ["H74–Cl82", "Si81–Ge50"], "bonds_to_break": ["Ge50–H74", "Si81–Cl82"]}, "outcome": "One saddle was found on the path.", "values": [{"quantity": "barrier", "definition": "The energy of the saddle less that of the path's start.", "eV": {"r²SCAN+rVV10": 1.8, "CCSD(T) on a cluster": 2.11, "HSE06-D3(BJ)": 1.81, "rev-vdW-DF2": 1.57, "RPBE": 1.99, "ωB97M-V": 2.07}, "agreement": "The slab's 4 methods with dispersion span 0.50 eV, or 28% of r²SCAN+rVV10's value.", "zero_point_term_to_add_eV": {"r²SCAN+rVV10": -0.08}}, {"quantity": "saddle's energy from the gas", "definition": "The energy of the saddle less that of the reactants apart. It's negative where the saddle lies below the gas's level.", "eV": {"r²SCAN+rVV10": 1.47, "CCSD(T) on a cluster": 1.68, "HSE06-D3(BJ)": 1.31, "rev-vdW-DF2": 1.28, "RPBE": 2.38, "ωB97M-V": 1.63}, "agreement": "The slab's 4 methods with dispersion agree on the sign, and span 0.35 eV, or 24% of r²SCAN+rVV10's value. RPBE, without dispersion, has the same sign as r²SCAN+rVV10.", "zero_point_term_to_add_eV": {"r²SCAN+rVV10": -0.06}}, {"quantity": "reverse barrier", "definition": "The energy of the saddle less that of the path's end.", "eV": {"r²SCAN+rVV10": 1.36, "CCSD(T) on a cluster": 1.67, "HSE06-D3(BJ)": 1.49, "rev-vdW-DF2": 1.22, "RPBE": 1.44, "ωB97M-V": 1.6}, "agreement": "The slab's 4 methods with dispersion span 0.38 eV, or 28% of r²SCAN+rVV10's value.", "zero_point_term_to_add_eV": {"r²SCAN+rVV10": -0.06}}, {"quantity": "largest rise", "definition": "Each method's own largest rise from one state to a later one, between the reactants and the products, among the states that it calculated. In r²SCAN+rVV10 it's from the path's start to the saddle.", "eV": {"r²SCAN+rVV10": 1.8, "CCSD(T) on a cluster": 2.11, "HSE06-D3(BJ)": 1.81, "rev-vdW-DF2": 1.57, "RPBE": 2.38, "ωB97M-V": 2.07}, "agreement": "The slab's 4 methods with dispersion span 0.50 eV, or 28% of r²SCAN+rVV10's value.", "zero_point_term_to_add_eV": {"r²SCAN+rVV10": -0.08}}, {"quantity": "adsorption energy", "definition": "The energy of the path's start less that of the reactants apart. It's negative where the gas binds, before it reacts. Only places near the reacting sites were searched.", "eV": {"r²SCAN+rVV10": -0.33, "CCSD(T) on a cluster": -0.43, "HSE06-D3(BJ)": -0.5, "rev-vdW-DF2": -0.29, "RPBE": 0.38, "ωB97M-V": -0.44}, "agreement": "The slab's 4 methods with dispersion agree on the sign, and span 0.21 eV, or 64% of r²SCAN+rVV10's value. RPBE, without dispersion, has the opposite sign to r²SCAN+rVV10.", "zero_point_term_to_add_eV": {"r²SCAN+rVV10": 0.02}}, {"quantity": "reaction energy", "definition": "The energy of the products apart less that of the reactants apart. It's negative where the step releases energy. The surface after was relaxed from this path's end, and may not be in its lowest form.", "eV": {"r²SCAN+rVV10": 0.29, "CCSD(T) on a cluster": 0.18, "HSE06-D3(BJ)": 0.0, "rev-vdW-DF2": 0.2, "RPBE": 0.67, "ωB97M-V": 0.22}, "agreement": "The slab's 4 methods with dispersion span 0.29 eV, or 100% of r²SCAN+rVV10's value. RPBE, without dispersion, has the same sign as r²SCAN+rVV10.", "zero_point_term_to_add_eV": {"r²SCAN+rVV10": -0.04}}, {"quantity": "reaction energy before anything leaves", "definition": "The energy of the path's end less that of the reactants apart.", "eV": {"r²SCAN+rVV10": 0.11, "CCSD(T) on a cluster": 0.01, "HSE06-D3(BJ)": -0.19, "rev-vdW-DF2": 0.06, "RPBE": 0.94, "ωB97M-V": 0.04}, "agreement": "The slab's 4 methods with dispersion disagree on the sign, and span 0.30 eV, or 273% of r²SCAN+rVV10's value. RPBE, without dispersion, has the same sign as r²SCAN+rVV10.", "zero_point_term_to_add_eV": {"r²SCAN+rVV10": 0.0}}, {"quantity": "desorption energy of what leaves", "definition": "The energy of the products apart less that of the path's end. It includes the surface's relaxation afterwards, and no barrier to it was searched for.", "eV": {"r²SCAN+rVV10": 0.18, "CCSD(T) on a cluster": 0.16, "HSE06-D3(BJ)": 0.19, "rev-vdW-DF2": 0.14, "RPBE": -0.27, "ωB97M-V": 0.18}, "agreement": "The slab's 4 methods with dispersion agree on the sign, and span 0.05 eV, or 28% of r²SCAN+rVV10's value. RPBE, without dispersion, has the opposite sign to r²SCAN+rVV10.", "zero_point_term_to_add_eV": {"r²SCAN+rVV10": -0.05}}], "rate_constants": {"about": "log₁₀ of rates in s⁻¹ over one saddle at one site, by harmonic transition-state theory. Each takes its method's energies, and r²SCAN+rVV10's quantum vibrations of the atoms that the zero-point terms cover, with those under 50 cm⁻¹ raised to that. The spread is that of the methods with dispersion. It isn't the whole error, since tunnelling, other paths, anharmonic motion and the other atoms' entropy are left out. None is given where a barrier is too low for the theory, or from a molecule that the method binds by under 3kT. They haven't been checked against measurements, and aren't rates of growth or etching.", "tables": [{"of": "From the gas over the saddle. It's for a free site and an ideal gas at 1 Torr, and holds while adsorbed molecules mostly desorb again. None is given where they would mostly fill the site.", "rates": [{"celsius": 100, "log10_per_second": {"r²SCAN+rVV10": -17.8, "CCSD(T) on a cluster": -20.7, "HSE06-D3(BJ)": -15.6, "rev-vdW-DF2": -15.3, "RPBE": -30.1, "ωB97M-V": -20.0}, "spread_in_decades": 5.4}, {"celsius": 200, "log10_per_second": {"r²SCAN+rVV10": -13.5, "CCSD(T) on a cluster": -15.8, "HSE06-D3(BJ)": -11.8, "rev-vdW-DF2": -11.5, "RPBE": -23.2, "ωB97M-V": -15.3}, "spread_in_decades": 4.3}, {"celsius": 300, "log10_per_second": {"r²SCAN+rVV10": -10.7, "CCSD(T) on a cluster": -12.6, "HSE06-D3(BJ)": -9.3, "rev-vdW-DF2": -9.0, "RPBE": -18.7, "ωB97M-V": -12.1}, "spread_in_decades": 3.6}, {"celsius": 400, "log10_per_second": {"r²SCAN+rVV10": -8.7, "CCSD(T) on a cluster": -10.3, "HSE06-D3(BJ)": -7.5, "rev-vdW-DF2": -7.3, "RPBE": -15.5, "ωB97M-V": -9.9}, "spread_in_decades": 3.0}]}, {"of": "From the path's start over the saddle. The molecule can desorb instead, so this doesn't rank gases by how readily they react.", "rates": [{"celsius": 100, "log10_per_second": {"r²SCAN+rVV10": -10.6, "CCSD(T) on a cluster": -14.8, "HSE06-D3(BJ)": -10.6, "rev-vdW-DF2": -7.5, "RPBE": null, "ωB97M-V": -14.2}, "spread_in_decades": 7.3}, {"celsius": 200, "log10_per_second": {"r²SCAN+rVV10": -5.6, "CCSD(T) on a cluster": -8.9, "HSE06-D3(BJ)": -5.6, "rev-vdW-DF2": -3.1, "RPBE": null, "ωB97M-V": -8.4}, "spread_in_decades": 5.8}, {"celsius": 300, "log10_per_second": {"r²SCAN+rVV10": -2.3, "CCSD(T) on a cluster": -5.0, "HSE06-D3(BJ)": -2.3, "rev-vdW-DF2": -0.3, "RPBE": null, "ωB97M-V": -4.7}, "spread_in_decades": 4.7}, {"celsius": 400, "log10_per_second": {"r²SCAN+rVV10": 0.0, "CCSD(T) on a cluster": -2.3, "HSE06-D3(BJ)": 0.0, "rev-vdW-DF2": 1.7, "RPBE": null, "ωB97M-V": -2.0}, "spread_in_decades": 4.0}]}, {"of": "Backwards from the path's end over the saddle. The molecule can desorb instead, so this doesn't rank gases by how readily they react.", "rates": [{"celsius": 100, "log10_per_second": {"r²SCAN+rVV10": -5.2, "CCSD(T) on a cluster": -9.4, "HSE06-D3(BJ)": -7.0, "rev-vdW-DF2": null, "RPBE": null, "ωB97M-V": -8.4}}, {"celsius": 200, "log10_per_second": {"r²SCAN+rVV10": -1.5, "CCSD(T) on a cluster": null, "HSE06-D3(BJ)": -2.9, "rev-vdW-DF2": null, "RPBE": null, "ωB97M-V": -4.0}}]}]}, "notes": ["A separate search over sites and conformers found no product of this equation alone that lies more than 0.05 eV below this path's."], "states": {"about": "All of these are r²SCAN+rVV10's, unless a key names another method. An atom's number is its place in the cell, and a bonded neighbour is any atom within about 1.3 times the sum of the covalent radii, which at a saddle can be a mere contact. Energies count from the surface before the step, with any arriving gas far away. An imaginary wavenumber is from DFT's curvature along a direction that the optimiser's model gave, so its size is a lower limit. Stiff vibrations are the harmonic ones above 1300 cm⁻¹, of the atoms around the reacting bonds alone. Bader's charges are left out where their basins were doubtful, and on a slab with covalent bonds between like atoms, where their signs can mislead. Löwdin's are on another scale, and are too positive by the electrons that their orbitals miss, as their mean shows. A slab's gap and edges are those of the whole thin slab at its k-points, surface states and underside included, so they aren't the material's own. Those points omit Γ, so they can overstate even the slab's gap, and serve only to compare states. Where a molecule has no bound empty level, its LUMO is a state of its box. The dipole is the whole cell's, and is positive where its positive end is on top.", "in_order": [{"state": "the surface before the step", "is": "a minimum", "lengths_Å": {"Ge50–H74": 1.54}, "stiff_vibrations_per_cm": [2048, 2056], "bonded_neighbours_Å": {"Ge50": "H74 1.54, Ge42 2.45, Ge47 2.45, Ge53 2.50", "H74": "Ge50 1.54"}, "loewdin_charges_e": {"Ge50": 0.1, "H74": -0.02, "mean of all atoms": 0.03}, "gap_eV": {"r²SCAN+rVV10": 1.39, "HSE06-D3(BJ)": 1.79}, "band_edges_from_the_vacuum_eV": {"r²SCAN+rVV10": {"highest_filled": -4.93, "lowest_empty": -3.54}, "HSE06-D3(BJ)": {"highest_filled": -5.11, "lowest_empty": -3.32}}, "dipole_e_Å": -0.01}, {"state": "the arriving gas", "is": "a molecule of SiCl₄", "lengths_Å": {"Si81–Cl82": 2.02}, "bonded_neighbours_Å": {"Si81": "Cl85 2.02, Cl84 2.02, Cl83 2.02, Cl82 2.02", "Cl82": "Si81 2.02"}, "loewdin_charges_e": {"Si81": 1.19, "Cl82": -0.2, "mean of all atoms": 0.08}, "homo_lumo_gap_eV": {"r²SCAN+rVV10": 7.08, "HSE06-D3(BJ)": 7.89}}, {"state": "the path's start", "is": "a minimum", "energy_eV": -0.33, "lengths_Å": {"H74–Cl82": 3.01, "Si81–Ge50": 4.45, "Ge50–H74": 1.53, "Si81–Cl82": 2.03}, "stiff_vibrations_per_cm": [2050, 2086], "bonded_neighbours_Å": {"Ge50": "H74 1.53, Ge47 2.45, Ge42 2.45, Ge53 2.49", "H74": "Ge50 1.53", "Si81": "Cl83 2.02, Cl85 2.02, Cl82 2.03, Cl84 2.03", "Cl82": "Si81 2.03"}, "loewdin_charges_e": {"Ge50": 0.1, "H74": -0.04, "Si81": 1.16, "Cl82": -0.19, "mean of all atoms": 0.03}, "gap_eV": {"r²SCAN+rVV10": 1.39, "HSE06-D3(BJ)": 1.79}, "dipole_e_Å": 0.01}, {"state": "the saddle", "is": "a saddle", "energy_eV": 1.47, "lengths_Å": {"H74–Cl82": 1.92, "Si81–Ge50": 2.85, "Ge50–H74": 1.92, "Si81–Cl82": 3.06}, "angles_deg": {"Ge50–H74–Cl82": 131, "Si81–Cl82–H74": 27, "H74–Ge50–Si81": 33, "Cl82–Si81–Ge50": 72}, "imaginary_wavenumber_per_cm": 550, "stiff_vibrations_per_cm": [1484, 2076], "bonded_neighbours_Å": {"Ge50": "H74 1.92, Ge47 2.44, Ge42 2.45, Ge53 2.51, Si81 2.85", "H74": "Si81 1.62, Ge50 1.92", "Si81": "H74 1.62, Cl83 2.02, Cl84 2.03, Cl85 2.05, Ge50 2.85", "Cl82": "none"}, "loewdin_charges_e": {"Ge50": 0.15, "H74": 0.04, "Si81": 1.03, "Cl82": -0.51, "mean of all atoms": 0.03}, "gap_eV": {"r²SCAN+rVV10": 1.27, "HSE06-D3(BJ)": 1.66}, "dipole_e_Å": -0.22}, {"state": "the path's end", "is": "a minimum", "energy_eV": 0.11, "lengths_Å": {"H74–Cl82": 1.29, "Si81–Ge50": 2.36, "Ge50–H74": 4.02, "Si81–Cl82": 3.99}, "stiff_vibrations_per_cm": [2062, 2752], "bonded_neighbours_Å": {"Ge50": "Si81 2.36, Ge42 2.46, Ge47 2.46, Ge53 2.50", "H74": "Cl82 1.29", "Si81": "Cl84 2.05, Cl85 2.05, Cl83 2.08, Ge50 2.36", "Cl82": "H74 1.29"}, "loewdin_charges_e": {"Ge50": -0.06, "H74": 0.24, "Si81": 0.92, "Cl82": -0.2, "mean of all atoms": 0.03}, "gap_eV": {"r²SCAN+rVV10": 1.39, "HSE06-D3(BJ)": 1.79}, "dipole_e_Å": -0.18}, {"state": "the surface after the step", "is": "a minimum", "lengths_Å": {"Si81–Ge50": 2.37}, "stiff_vibrations_per_cm": [2063], "bonded_neighbours_Å": {"Ge50": "Si81 2.37, Ge42 2.45, Ge47 2.45, Ge53 2.50", "Si81": "Cl83 2.05, Cl85 2.05, Cl84 2.06, Ge50 2.37"}, "loewdin_charges_e": {"Ge50": -0.07, "Si81": 0.94, "mean of all atoms": 0.03}, "gap_eV": {"r²SCAN+rVV10": 1.39, "HSE06-D3(BJ)": 1.78}, "band_edges_from_the_vacuum_eV": {"r²SCAN+rVV10": {"highest_filled": -5.22, "lowest_empty": -3.83}, "HSE06-D3(BJ)": {"highest_filled": -5.41, "lowest_empty": -3.63}}, "dipole_e_Å": -0.21}, {"state": "the leaving gas", "is": "a molecule of HCl", "lengths_Å": {"H74–Cl82": 1.28}, "stiff_vibrations_per_cm": [2974], "bonded_neighbours_Å": {"H74": "Cl82 1.28", "Cl82": "H74 1.28"}, "loewdin_charges_e": {"H74": 0.28, "Cl82": -0.19, "mean of all atoms": 0.05}, "homo_lumo_gap_eV": {"r²SCAN+rVV10": 7.77, "HSE06-D3(BJ)": 8.29}}]}, "structures": {"about": "Positions in Å of the reacting groups and the atoms that hold them, with the vacuum along +z. The slab is periodic in its plane, so two bonded atoms may be printed a cell apart. The minima and saddles are r²SCAN+rVV10's.", "the path's start": "Ge42 7.16 6.99 14.02; Ge47 9.98 9.81 14.02; Ge50 9.05 7.92 15.26; Ge53 10.81 6.16 15.24; H74 8.74 8.23 16.73; Si81 7.05 9.93 18.69; Cl82 8.25 11.09 17.54; Cl83 5.86 11.12 19.81; Cl84 5.89 8.72 17.54; Cl85 8.20 8.79 19.90", "the saddle": "Ge42 7.09 6.96 14.01; Ge47 10.01 9.88 14.00; Ge50 9.09 7.90 15.09; Ge53 10.86 6.13 15.25; H74 8.65 9.12 16.52; Si81 8.07 8.23 17.73; Cl82 8.33 11.01 16.50; Cl83 8.91 9.11 19.34; Cl84 6.07 8.52 17.61; Cl85 8.37 6.21 18.00", "the path's end": "Ge42 7.14 6.98 13.98; Ge47 10.00 9.84 14.06; Ge50 9.04 7.90 15.23; Ge53 10.83 6.15 15.22; H74 9.24 10.88 17.93; Si81 8.48 7.94 17.53; Cl82 8.74 11.91 17.35; Cl83 9.96 8.85 18.67; Cl84 6.70 8.85 17.94; Cl85 8.36 6.02 18.24"}, "run_times": ["search for the step's paths with the learned potential PET-MAD and D3(BJ) (85 atoms): 8,288 s on 16 vCPUs (AMD EPYC).", "first guesses at the step's saddles with the learned potential PET-MAD and D3(BJ) (85 atoms): 283 s on 16 vCPUs (AMD EPYC).", "searches for saddles and their ends with a learned potential, and not DFT, 3 runs (85 atoms): 28 to 168 s each on one shared H100.", "turning groups about their bonds, with no energies: 2 s on 4 vCPUs (AMD EPYC).", "relaxations with a learned potential, and not DFT, 2 runs (83 to 85 atoms): 13 to 18 s each on one shared H100.", "checks of the proposed structures with the learned potential PET-MAD and D3(BJ), 2 runs (85 atoms): 22 to 73 s each on 8 vCPUs (Intel Xeon).", "r²SCAN+rVV10 relaxation in our DFT code, with the learned potential PET-MAD choosing the steps, 9 runs (80 to 85 atoms): 43 to 225 s each on 16 vCPUs (AMD EPYC, Intel Xeon).", "r²SCAN+rVV10 single point in our DFT code, with a search for lower electronic states, 12 runs (80 to 85 atoms): 98 to 697 s each on 16 vCPUs (AMD EPYC, Intel Xeon, Intel Xeon 6975P-C).", "r²SCAN+rVV10 relaxation of a molecule in our DFT code, with the learned potential PET-MAD choosing the steps, 2 runs (2 to 5 atoms): 17 to 26 s each on 8 vCPUs (AMD EPYC, Intel Xeon).", "r²SCAN+rVV10 single point of a molecule in our DFT code, with a search for lower electronic states, 2 runs (2 to 5 atoms): 17 s each on 8 vCPUs (AMD EPYC).", "r²SCAN+rVV10 search for saddles and their ends in our DFT code, with the learned potential PET-MAD choosing the steps (85 atoms): 821 s on 16 vCPUs (Intel Xeon).", "search for the lowest product with the learned potential PET-MAD and D3(BJ) (85 atoms): 131 s on 16 vCPUs (AMD EPYC).", "rev-vdW-DF2 single point of a molecule in our DFT code, with a search for lower electronic states, 2 runs (2 to 5 atoms): 14 to 15 s each on 8 vCPUs (AMD EPYC).", "RPBE single point of a molecule in our DFT code, with a search for lower electronic states, 2 runs (2 to 5 atoms): 7 to 9 s each on 8 vCPUs (AMD EPYC).", "HSE06-D3(BJ) single point of a molecule in our DFT code, with a search for lower electronic states, 2 runs (2 to 5 atoms): 17 to 18 s each on 8 vCPUs (AMD EPYC).", "ωB97M-V single point of a molecule in our DFT code, with a search for lower electronic states, 2 runs (2 to 5 atoms): 40 to 68 s each on 8 vCPUs (AMD EPYC).", "rev-vdW-DF2 single point in our DFT code, with a search for lower electronic states (80 atoms): 61 s on 16 vCPUs (AMD EPYC).", "RPBE single point in our DFT code, with a search for lower electronic states (80 atoms): 61 s on 16 vCPUs (AMD EPYC).", "HSE06-D3(BJ) single point in our DFT code, with a search for lower electronic states (80 atoms): 19 s on one H200.", "ωB97M-V single point in our DFT code, with a search for lower electronic states (80 atoms): 48 s on one H200.", "rev-vdW-DF2 single points on 4 structures in our DFT code, with a search for lower electronic states (85 atoms): 479 s on 16 vCPUs (AMD EPYC).", "RPBE single points on 4 structures in our DFT code, with a search for lower electronic states (85 atoms): 276 s on 16 vCPUs (AMD EPYC).", "HSE06-D3(BJ) single points on 4 structures in our DFT code, with a search for lower electronic states (85 atoms): 4,224 s on 16 vCPUs (AMD EPYC).", "ωB97M-V single points on 4 structures in our DFT code, with a search for lower electronic states (85 atoms): 227 s on one H100.", "r²SCAN+rVV10 force constants by finite differences in our DFT code, 5 runs (80 to 85 atoms): 410 to 1,741 s each on 16 vCPUs (AMD EPYC, Intel Xeon, Intel Xeon 6975P-C).", "r²SCAN+rVV10 force constants by finite differences in our DFT code, 2 runs (2 to 5 atoms): 34 to 68 s each on 8 vCPUs (AMD EPYC).", "single points of a molecule or a capped cluster in HSE06-D3(BJ), ωB97M-V, r²SCAN+rVV10, in a triple-zeta basis, in our DFT code, 7 runs (2 to 19 atoms): 4 to 37 s each on 8 vCPUs (AMD EPYC, AMD EPYC 9755).", "CCSD(T) of a molecule or a capped cluster in a triple-zeta basis, with MP2 in a quadruple-zeta one, in our DFT code (14 atoms): 112 s on 16 vCPUs (Intel Xeon).", "CCSD(T) of a molecule or a capped cluster in a triple-zeta basis, with MP2 in a quadruple-zeta one, in our DFT code, 2 runs (2 to 5 atoms): 2 to 16 s each on 8 vCPUs (AMD EPYC, AMD EPYC 9755).", "CCSD(T) of a molecule or a capped cluster in a triple-zeta basis, with MP2 in a quadruple-zeta one, in our DFT code, 4 runs (17 to 19 atoms): 73 to 581 s each on 32 vCPUs (AMD EPYC, Intel Xeon)."]}